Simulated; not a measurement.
{"formula": "CaZn(SO4)2", "space_group": "P-3", "property": "relaxed structure and formation energy", "method": {"name": "r²SCAN", "program": "dft", "known_error": "On oxides and halides in our tests, it missed measured formation enthalpies by 0.07 eV per atom and volumes by 1% on average. Its competing phases and elements may have used any of our builds. Put on one zero, their energies agreed within 0.13 meV per atom in nine of ten, but about one magnetic run in fifty ended in another state."}, "notes": ["The hull is built from a list of measured and predicted phases of these elements, in the same method. Most of those were relaxed by a learned potential and then loosely by DFT, which in a few left the potential's cell as it was.", "A label such as O1 counts that element's sites, in the structure's order.", "Our list of phases has no other structure of this formula, so none was compared.", "The gap in r²SCAN is typically 20 to 30% too narrow, by our tests."], "structure": {"cell": {"a": 4.957, "c": 6.814}, "sites": [["Ca", "1a", 0, 0, 0], ["Zn", "1b", 0, 0, 0.5], ["S", "2d", "1/3", "2/3", 0.2319], ["O", "2d", "1/3", "2/3", 0.0161], ["O", "6g", 0.1015, 0.3505, 0.3002]], "relaxed_in": "r²SCAN", "before_relaxation": {"source": "a calculated one from the Alexandria database", "space_group": "P-3", "cell": {"a": 5.074, "c": 6.878}, "sites": [["Ca", "1a", 0, 0, 0], ["Zn", "1b", 0, 0, 0.5], ["S", "2d", "1/3", "2/3", 0.2285], ["O", "2d", "1/3", "2/3", 0.0136], ["O", "6g", 0.1229, 0.35, 0.2965]]}}, "values": {"formation_energy_eV_per_atom": -1.925, "energy_above_hull_meV_per_atom": 55, "cohesive_energy_eV_per_atom": 4.61, "band_gap_eV": 5.98, "gap_is_direct": false, "least_direct_gap_eV": 6.26, "density_g_per_cm3": 3.41, "volume_Å3_per_atom": 12.08, "magnetic_order": "none", "dimensions_of_bonding": 3, "is_polar": false, "nearest_neighbours_Å": {"S–O": 1.47, "Zn–O": 2.06, "Ca–O": 2.57}, "neighbours": {"Ca": "12 O (6 at 2.57 and 6 at 2.86 Å) [distorted CaO₁₂ cuboctahedron]", "Zn": "6 O at 2.06 Å [ZnO₆ octahedron, angles 81 to 99°]", "S": "4 O (1 at 1.47 and 3 at 1.48 Å)", "O1": "1 S at 1.47 Å and 3 Ca at 2.86 Å", "O2": "1 S at 1.48 Å, 1 Zn at 2.06 Å (S–O–Zn 146°) and 1 Ca at 2.57 Å"}, "shortest_distances_of_other_pairs_Å": {"Ca–Zn": 3.41}, "lowest_mixture_of_other_formulas": [{"formula": "CaSO4", "space_group": "Cmcm", "share_of_atoms": 0.5, "formation_energy_eV_per_atom": -2.392, "structure_is_from": "the Materials Project"}, {"formula": "ZnSO4", "space_group": "Cmcm", "share_of_atoms": 0.5, "formation_energy_eV_per_atom": -1.568, "structure_is_by_analogy": true}], "energy_above_that_mixture_meV_per_atom": 55}, "notes_on_the_results": {"notes": ["DFT reaches this structure both by itself and after a learned potential has taken the relaxation's first steps. No distortion of lower symmetry was looked for, except any that an order of spins or orbitals brings, so the crystal may be unstable against one.", "Through its 12 O, Ca shares faces with 2 Zn, and edges with 6 Ca and 6 S. Through its 6 O, Zn shares faces with 2 Ca, and corners with 6 S. Through its 4 O, S shares edges with 3 Ca, and corners with 3 Zn.", "The formation energy is relative to fcc Ca, hcp Zn, orthorhombic S₈ and O₂ molecules.", "The ZnSO₄ in the mixture lies 2 meV per atom below a measured form, which is in space group Pnma (COD 9009831).", "No moments survive from a start with parallel spins.", "The band gap is indirect, from A to Γ. The least direct gap lies at a point near k = (0, 0, 0.08). Here k is in the reciprocal axes of the conventional cell."]}, "run_times": {"relaxation_and_ground_state": ["The learned potential PET-MAD, first guess at the structure, which DFT may not use (12 atoms): 11 s on 4 vCPUs (AMD EPYC).", "r²SCAN single point, 3 runs (12 atoms): from 10 s (81 k-points, spin-polarised) to 11 s (288 k-points) on 4 vCPUs (AMD EPYC), summing to 31 s.", "r²SCAN relaxation, 2 runs (12 atoms): 14 s (81 k-points, 7 steps) and 15 s (48 k-points, 9 steps) on 4 vCPUs (AMD EPYC).", "r²SCAN single point with band energies, 3 runs (12 atoms, 81 k-points): from 7 s (bands at 7 k-points) to 17 s (bands at 88 k-points) on 4 vCPUs (AMD EPYC), summing to 32 s.", "Together these used 6.9 vCPU-minutes."]}}